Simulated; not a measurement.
{"formula": "CaIrO3", "space_group": "Cmcm", "property": "dilute substitutional solute", "of": {"solute": "Ga"}, "method": {"name": "r²SCAN supercell, relaxed in a fixed cell and corrected for its strain", "program": "dft", "known_error": "In pure non-magnetic metals, plain r²SCAN missed 22 measured heats of solution by 0.13 eV on average and up to 0.5, 32 changes of volume by 0.6 Å³ and up to 3.8, with transition metals' the worst, and 18 bindings with a vacancy by 0.07 eV and up to 0.2, and all three heats at saturation were 0.3 to 0.7 eV too high; no compound was checked; no magnet was checked in this functional."}, "notes": ["One atom of Ga took the place of one of Ir or Ca or O in an antiferromagnetic supercell of 100 atoms that repeats every 9.3 Å, and the atoms were relaxed in the fixed cell. Each of seven unlike sites was calculated.", "An element's sites are numbered in the order in which the structure lists them.", "The values leave out spin–orbit coupling.", "The remaining notes are on the crystal's structure and ground state.", "Without a U, r²SCAN can turn an insulating oxide or halide with moments into a metal.", "The magnetic orders were compared without spin–orbit coupling, which is strong on Ir, and can change which is lowest.", "r²SCAN can give a metal moments that are too large, or that the real one lacks, and can choose the wrong order."], "caution": "The crystal's structure or ground state is in some doubt; see the notes after the results.", "values": {"replaces": "Ir", "heat_of_solution_from_its_element_eV": -2.79, "chemical_potential_of_the_replaced_atom_for_that_heat_from_its_element_eV": -0.12, "heat_of_solution_at_saturation_eV": 0.45, "change_of_volume_Å3_per_solute_atom": -2.5}, "structure": {"cell": {"a": 3.17, "b": 9.778, "c": 7.288}, "sites": [["Ca", "4c", 0, 0.2483, 0.25], ["Ir", "4a", 0, 0, 0], ["O", "4c", 0, 0.9217, 0.25], ["O", "8f", 0, 0.3745, 0.5506]], "relaxed_in": "r²SCAN", "starting_structure": "a measured one from the Crystallography Open Database"}, "ground_state": {"method": "r²SCAN", "program": "dft", "energy_above_hull_meV_per_atom": 0, "magnetic_order": "antiferromagnetic", "kind_of_order_is_decided_in_this_method": false}, "notes_on_the_results": {"notes": ["Its heat of solution on Ir is −2.79 eV, counted from α-Ga (space group Cmce), so dissolving it gives off heat. That is for the growth of the host that favours the solute most, with a chemical potential, counted from the element at 0 K, of −0.12 eV for Ir, in equilibrium with solid IrO₂ from the Materials Project and solid Ca₅Ir₃O₁₂ from OQMD. The heat would be −1.12 eV on Ca, −1.01 eV on Ca, 2.52 eV on O2, 2.65 eV on O1, 2.66 eV on O2 and 2.76 eV on O1, in the growth that favours each. So those differences needn't be site preferences. The Ga prefers the site of Ir to that of Ca by 1.67 eV where the host is grown poorest in Ir or Ca or O. At saturation the heat on Ir is 0.45 eV, with chemical potentials, counted from the elements at 0 K, of −3.24 eV for Ga and −0.12 eV for Ir, in equilibrium with solid IrO₂ from the Materials Project, solid Ca₅Ir₃O₁₂ from OQMD and solid Ca₃Ga₄O₉ from the Materials Project. That heat depends on how stable solid Ca₅Ir₃O₁₂ really is, for which only a predicted structure was used. The higher the heat at saturation, the less dissolves.", "With the Ga on Ir, relaxing moves the nearest atoms: 6 O by 0.01 Å inwards. The Ga stays on the site, and as nearest neighbours has 6 O at 1.98 to 2.03 Å. By the cell's stress and the host's bulk modulus, each atom of Ga would shrink the crystal by 2.5 Å³, or 22% of a mean atom's volume. The Ga itself has next to no moment. The cell has a net moment of 0.83 μB.", "On Ca the Ga would change the volume by −1.3 Å³, ends 0.56 Å off the site, and has 4 O at 1.90 to 2.10 Å. On Ca it would change the volume by −1.6 Å³, ends 0.55 Å off the site, and has 4 O at 1.91 to 2.10 Å. On O2 it would change the volume by +12.2 Å³, ends 1.57 Å off the site, and has 3 O at 1.87 to 1.93 Å. On O1 it would change the volume by +11.7 Å³, ends 1.53 Å off the site, and has 3 O at 1.88 to 1.97 Å.", "No site between the atoms was calculated. Each cell was relaxed again after the Ga had been pushed 0.3 Å off its place, so that no symmetry could hold it. That lowered the cell's energy by 2.26 eV for the lone Ga on O1 and 2.18 eV for the lone Ga on O1, and the results above are for those forms. A lower form may still have been missed. Zero-point motion and the entropy of vibrations are left out.", "The remaining notes are on the crystal's structure and ground state.", "Learned potentials relaxed some other structures of this formula and put them higher, and DFT didn't calculate them, so one may still be lower.", "The magnetic order is undecided, since the lowest states are too close to rank with confidence.", "Spin–orbit coupling takes the ground state's density of states at the Fermi level from 0.24 to 0.34 per eV per atom."]}, "run_times": {"this_property": ["Choice of a supercell: 2 s on 16 vCPUs (AMD EPYC).", "r²SCAN single point (20 atoms, 720 k-points, spin-polarised): 2.5 min on 16 vCPUs (AMD EPYC).", "r²SCAN single point, 9 runs (spin-polarised): from 2.4 min (20 atoms, 720 k-points) to 11 min (100 atoms, 144 k-points) on 16 vCPUs (AMD EPYC), summing to 63 min.", "r²SCAN single point, 2 runs (100 atoms, 144 k-points, spin-polarised): 7.4 to 8.3 min each on 32 vCPUs (AMD EPYC).", "r²SCAN relaxation in a fixed cell, 23 runs (100 atoms, 18 k-points, spin-polarised): from 1.7 min (4 steps) to 5.9 min (17 steps) on 16 vCPUs, summing to 72 min.", "Together these used 45 vCPU-hours.", "Its runs, timed or not, include those on the perfect crystal, but not any shared ones behind its elements' energies and its competing phases."]}}